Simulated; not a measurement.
{"formula": "Zn2SeS", "space_group": "P-4m2", "property": "quasiparticle band gap", "method": {"name": "G₀W₀ from r²SCAN, without phonons or spin–orbit coupling, but for the values that name the coupling", "program": "dft", "known_error": "In our tests on 44 semiconductors without heavy atoms, none an oxide, G₀W₀ from r²SCAN missed the measured band gap by 0.15 eV on average, and was more often too wide."}, "notes": ["For the gap with spin–orbit coupling, each band edge is moved as the coupling moves it in r²SCAN.", "Excitons absorb light below this gap: by some tens of meV in a covalent semiconductor, by up to several tenths of an eV in an oxide, and by 1 to 4 eV where molecular ions or separate groups, such as NO₂⁻ or VO₄³⁻, hold them.", "The DFT code gives the quasiparticle levels, and our own scripts extrapolate them in plane waves and k-points and interpolate them onto a denser mesh of k-points."], "values": {"band_gap_eV": 3.09, "gap_type": "direct", "valence_top_at": "Γ", "conduction_bottom_at": "Γ", "least_direct_gap_eV": 3.09, "numerical_error_eV": 0.06, "quasiparticle_weight_at_valence_top": 0.79, "quasiparticle_weight_at_conduction_bottom": 0.81, "gap_between_the_same_states_in_r²SCAN_eV": 2.16, "gap_between_the_same_states_with_bare_exchange_eV": 8.9, "band_gap_with_spin_orbit_eV": 3.01, "least_direct_gap_with_spin_orbit_eV": 3.01}, "structure": {"cell": {"a": 3.909, "c": 5.527}, "sites": [["Zn", "2g", 0, 0.5, 0.2629], ["Se", "1a", 0, 0, 0], ["S", "1c", 0.5, 0.5, 0.5]], "relaxed_in": "r²SCAN", "starting_structure": "a calculated one from the Materials Project"}, "ground_state": {"method": "r²SCAN", "program": "dft", "energy_above_hull_meV_per_atom": 10, "band_gap_eV": 2.16, "magnetic_order": "none"}, "notes_on_the_results": {"notes": ["On 245 k-points, with the screening and the empty bands cut off at 100 eV, G₀W₀'s gap is an unconverged 3.02 eV. Extrapolating the mesh, from 64 and 245 points, changes that by 0.00 eV. Extrapolating the basis, by runs with harder PAW files and cutoffs of up to 400 eV on a coarser mesh, and by a remainder that is fitted to higher cutoffs in small cells, changes it by +0.06 eV. The numerical error is about ±0.06 eV, mostly from the basis."]}, "run_times": {"this_property": ["G₀W₀@r²SCAN quasiparticle energies with their ground state, 6 runs (4 atoms): from 7 s (4 k-points, 437 bands, 165 eV screening cutoff) to 47 s (4 k-points, 1,565 bands, 400 eV screening cutoff) on 4 vCPUs (Intel Xeon), summing to 2.0 min.", "G₀W₀@r²SCAN quasiparticle energies with their ground state (4 atoms, 245 k-points, 215 bands, 100 eV screening cutoff): 19 s on 16 vCPUs (AMD EPYC).", "r²SCAN single point with band energies, 2 runs (4 atoms, 96 k-points): 3 s (bands at 27 k-points) and 4 s (bands at 8 k-points) on 4 vCPUs (AMD EPYC).", "r²SCAN+SOC single point with band energies (4 atoms, 96 k-points, with a search for the band edges over many further k-points): 6 s on 4 vCPUs (AMD EPYC 9R45).", "Together these used 14 vCPU-minutes."]}}